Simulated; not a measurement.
{"formula": "AuGa2", "space_group": "Fm-3m", "property": "surface energy and work function", "of": {"face": "(1 0 0)", "termination": "half a plane of Au, with 2 Ga at 1.52 Å beneath it as cut"}, "method": {"name": "r²SCAN on a slab", "program": "dft", "known_error": "In our r²SCAN tests, work functions were 0.2 eV too low on average and up to 0.7 (37 faces of 16 crystals), and five elements' mean surface energies within 21% of measurement; compounds' are untested."}, "notes": ["The surface stress is rough: in our test on one face of a metal, it went from 0.8 to 1.9 N/m with the mesh and the thickness.", "The cut leaves half of one plane on each side, and a face that ends in a whole plane can have very different values.", "The cut breaks 21.5 Au–Ga (2.64 Å) and 10.8 Ga–Ga (3.05 Å) bonds per nm², for the two new faces together.", "The slab is bare and stoichiometric. A learned potential (PET-OMat) chose its cut and starting positions, from which r²SCAN relaxed it. A reconstruction may have been missed, and no other thickness was tried.", "The values leave out spin–orbit coupling."], "structure": {"cell": {"a": 6.099}, "sites": [["Au", "4a", 0, 0, 0], ["Ga", "8c", 0.25, 0.25, 0.25]], "relaxed_in": "r²SCAN", "starting_structure": "a measured one from the Crystallography Open Database", "slab": {"atoms": 30, "thickness_A": 15.2, "surface_cell": {"a": 6.1, "b": 6.1, "gamma": 90.0}}}, "values": {"surface_energy_J_per_m2": 0.86, "work_function_eV": 4.62, "tensile_surface_stress_averaged_over_directions_N_per_m": 0.2, "outer_atoms_move_out_from_slab_middle_A": {"Au": -0.71}}, "ground_state": {"method": "r²SCAN", "program": "dft", "energy_above_hull_meV_per_atom": 0, "magnetic_order": "none"}, "run_times": {"this_property": ["The learned potential PET-OMat, first guess at the structure, which DFT may not use (3 atoms): 8 s on 4 vCPUs (AMD EPYC).", "The learned potential PET-OMat, screening and relaxations of candidate slabs, 3 runs (at most 112 atoms): from 35 s (1 face) to 83 s (7 faces) on 16 vCPUs, summing to 2.8 min.", "r²SCAN relaxation in a fixed cell, 4 runs (cell with vacuum): from 9 s (12 atoms, 81 k-points, 4 steps) to 48 s (42 atoms, 27 k-points, 4 steps) on 16 vCPUs (AMD EPYC), summing to 2.0 min.", "r²SCAN single point, 4 runs: from 19 s (12 atoms, 169 k-points, cell with vacuum) to 48 s (3 atoms, 3,627 k-points) on 4 vCPUs (AMD EPYC), summing to 2.3 min.", "r²SCAN single point, 4 runs: from 22 s (21 atoms, 117 k-points, cell with vacuum) to 72 s (42 atoms, 65 k-points, cell with vacuum) on 16 vCPUs (AMD EPYC), summing to 3.3 min.", "Together these used 2.3 vCPU-hours.", "These runs were for 4 cuts of its faces together."]}}